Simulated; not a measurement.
{"fragment": "Rh(C2H4)(PF3)2", "formula": "RhP2C2H4F6", "face": "RhAl(110)", "about": "Part of a network of reactions for the thermal atomic layer deposition of RhAl on itself. The slab was cut from the crystal at rev-vdW-DF2's lattice (a = 2.990 Å), and is 6.4 Å thick, with its lowest 50% of atoms held and Al and Rh outermost. In rev-vdW-DF2 it had the lowest surface energy of 8 endings of 5 low-index faces that aren't polar, each in its smallest cell, at chemical potentials midway between those of the film's equilibria with its two neighbouring solids. In rev-vdW-DF2's tests of this slab with Cl, CO and an adatom, a finer k-mesh than the energies' moved an energy of adsorption by up to 0.04 eV (2.3%), a wider cell (where the site was the same) by 0.009 eV (0.5%), and more held layers by 0.06 eV (3.7%), where the percentages are of those energies' mean size.", "method": "Plane-wave PAW DFT. rev-vdW-DF2 made the structures and vibrations, from starts that learned potentials proposed, and r²SCAN+rVV10, optB88-vdW and RPBE are single points on those structures. optB88-vdW is close kin to rev-vdW-DF2, so their agreement shows little, and RPBE has no dispersion, so it binds large fragments too weakly. A star marks what is adsorbed. Each fragment is alone in its cell on a clean face, where a film that grows is crowded and rough. Energies are electronic, with no zero-point energy unless they say so. The slab is Al56Rh56, with its lowest 56 atoms held, in a cell of 1.77 nm² by 25 Å, with a dipole correction. Its k-mesh is 2×2 shifted for structures and 2×2 shifted for energies, which are extrapolated from a Gaussian smearing of 0.2 eV. Each energy had a search for lower electronic states. rev-vdW-DF2's also tested for a magnet, and the other methods have spin only where it found one. Free molecules and solids were relaxed in rev-vdW-DF2 too, in cells and meshes of their own, and each method has one cutoff for them and the slab. Atoms count as bonded within 1.22 times the sum of their covalent radii plus 0.1 Å, and hollows of different stacking aren't told apart. Wavenumbers are with the slab held still, so by the reduced mass the stretch of a bond to one of its atoms is too low, by up to about half where that atom is much the lighter.", "search": "The learned potential PET-MAD relaxed 112 starts, which were made by docking it at random sites. It then tried 96 changes to the lowest. Another learned potential relaxed 144 more starts. DFT relaxed 4 of the proposed structures.", "known_errors": ["Against 9 binding energies of H, O and small molecules on Ru, Rh and Ir, derived from measurements, the mean absolute error was 0.33 eV (29% of the mean size) in rev-vdW-DF2, 0.49 (43%) in r²SCAN+rVV10, 0.33 (29%) in optB88-vdW and 0.29 (25%) in RPBE. In rev-vdW-DF2, all of them were too strong. RPBE's error is mostly that of NH₃ and two alkanes, which it binds too weakly or not at all. In rev-vdW-DF2, 7 differences between them of over 0.2 eV (0.61 on average) were 25% off, and 100% had the right sign. So rev-vdW-DF2 missed our pass mark (0.2 eV and 25%, with differences under 50% off and 85% right in sign). Trends between faces are barely tested. No measured case had a halogen, a precursor or a large ligand, or was on Mo or a compound.", "In all 26 whole reactions that were checked against tabulated enthalpies (of metal halides, carbonyls and RuO₄), all four methods put the way from the gaseous precursor to the film too far uphill, by a mean 1.6 to 1.9 eV a molecule (47% to 57% of the mean size). Their spread doesn't show this error, and how it's shared among the steps is unknown.", "A random 75 early fragments were searched again, about three times as hard and from another seed. In rev-vdW-DF2 that found a state over 0.1 eV lower (3% of a mean formation energy) in 6 of them, by at most 0.8 eV. The larger ones among them had had about 50 to 65 starts on PET-MAD, where later ones have 112."], "first_starts_that_became_something_else_on_PET-MAD": {"Rh(C2H4)(PF2)(PF3)* + F*": 53, "Rh(C2H4)(PF2)2* + 2 F*": 10, "Rh(C2H4)(PF)(PF3)* + 2 F*": 9, "Rh(C2H4)(PF2)2F* + F*": 5, "others": 17}, "formation_energy_eV": {"reaction": "Rh(solid) + 2 CH4(g) + 6 HF(g) + 2 PH3(g) → Rh(C2H4)(PF3)2* + 8 H2(g)", "rev-vdW-DF2": -3.51, "r²SCAN+rVV10": -4.02, "optB88-vdW": -3.89, "RPBE": -1.1, "range": "2.92 eV, 93% of their mean size (0.51 eV without RPBE)", "signs": "agree"}, "in_rev-vdW-DF2": {"bonded": "Rh to 2 Al and 2 Rh; P to 1 Rh", "bonds_to_the_slab_Å": {"Rh1–Al(s)": [2.49, 2.56], "Rh1–Rh(s)": [2.96, 3.04], "P9–Rh(s)": [2.92]}, "own_bonds_Å": {"Rh1–C2": 2.26, "Rh1–C5": 2.31, "C2–C5": 1.39, "Rh1–P9": 2.2, "F8–P9": 1.6, "P9–F10": 1.61, "P9–F11": 1.59, "Rh1–P13": 2.23, "F12–P13": 1.59, "P13–F14": 1.59, "P13–F15": 1.59}, "bader_charge_e": -0.85, "bader_charges_e": {"Rh1": -0.66, "C2": -0.1, "C5": -0.12, "F8": -0.82, "P9": 2.33, "F10": -0.79, "F11": -0.81, "F12": -0.82, "P13": 2.36, "F14": -0.79, "F15": -0.81}, "work_function_eV": {"clean": 5.02, "with_it": 5.05}, "d_band_centre_of_the_bonded_atoms_when_clean_eV": -1.62, "largest_move_of_a_slab_atom_Å": 0.08, "wavenumbers_cm-1": "25 25 38 51 54 66 73 86 91 110 119 149 174 185 196 213 244 266 285 309 335 360 379 404 476 488 648 733 751 774 787 796 805 811 927 938 971 1192 1231 1405 1494 2970 3038 3093 3132", "poses_and_their_eV_above_it_on_the_structures_mesh": [["Rh to 2 Al and 2 Rh; P to 1 Rh", 0.0], ["Rh to 2 Al and 2 Rh", 0.01], ["Rh to 2 Al and 2 Rh; C to 1 Rh", 0.45]], "structure_Å": "Rh1 0.00 0.00 1.98; C2 1.58 -0.62 3.48; H3 2.00 -1.56 3.13; H4 1.12 -0.63 4.47; C5 2.02 0.58 2.94; H6 1.90 1.53 3.47; H7 2.84 0.57 2.20; F8 -0.51 3.32 2.73; P9 -0.98 1.79 2.81; F10 -0.75 1.72 4.40; F11 -2.55 2.00 2.93; F12 -2.80 -1.67 2.91; P13 -1.22 -1.51 3.07; F14 -1.24 -1.35 4.65; F15 -0.84 -3.05 3.05; Al(s) -1.16 -0.87 -0.05; Al(s) 1.34 0.89 0.00; Rh(s) -1.15 1.77 -0.10; Rh(s) 1.32 -1.73 -0.15"}, "run_times": ["a search for a fragment's poses with the learned potential PET-MAD (127 atoms): 1,008 s on 16 vCPUs (AMD EPYC).", "relaxations with a learned potential, and not DFT (127 atoms): 71 s on one shared H100.", "rev-vdW-DF2 relaxation of a slab, 5 runs (112 to 127 atoms): 67 to 959 s each on 16 vCPUs (AMD EPYC, Intel Xeon).", "rev-vdW-DF2 single point on a slab, with a search for lower electronic states, 4 runs (112 to 127 atoms): 44 to 565 s each on 16 vCPUs (AMD EPYC, Intel Xeon).", "r²SCAN+rVV10 single point on a slab, with a search for lower electronic states, 2 runs (112 to 127 atoms): 207 to 273 s each on 16 vCPUs (AMD EPYC).", "optB88-vdW single point on a slab, with a search for lower electronic states, 2 runs (112 to 127 atoms): 58 to 86 s each on 16 vCPUs (AMD EPYC).", "RPBE single point on a slab, with a search for lower electronic states, 2 runs (112 to 127 atoms): 45 to 50 s each on 16 vCPUs (AMD EPYC).", "rev-vdW-DF2 force constants of an adsorbate by finite differences in the DFT code, 3 runs (127 atoms): 773 to 2,910 s each on 16 vCPUs (AMD EPYC, Intel Xeon)."]}